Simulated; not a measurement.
{"series": "Single impacts of Ar at 50 eV on a free sheet of graphene, aimed at point 1 of an evenly scattered sequence", "what_changes": "the angle from the normal", "about": "These values are gathered from the members' own records, and the series may have further members that aren't given here. A pair of members is compared in the methods that have both. The methods disagree on it if two put it in opposite orders, each by more than any stated margin, and it's otherwise too close to tell if one is within that margin. Signs are counted likewise. A percentage is null where the mean size is within the margin. Agreement between methods doesn't show that they're right.", "quantities": [{"quantity": "the share of its energy that the projectile takes away, in %", "methods_and_checks": ["Each value is from one trajectory of a neutral atom into a slab at rest, by Born–Oppenheimer dynamics in VASP in the functional that is named. In r²SCAN this method passed our check against measured scattering and trapping of noble gases on graphite, which doesn't test damage or sputtering. The periodic cells are small, which can change what leaves and the damage. Such cells were tested against much larger ones with Ar, on a learned potential. Where either cell lost an atom off its top, both lost as many in about 70%. The counts of broken bonds differed by 28% of their mean. Bonds are judged by distance."], "members": [{"member": "0°", "note": "In r²SCAN: The Ar is reflected, and keeps 1.55 eV (3.1% of its energy). Nothing else leaves within 420 fs. Once relaxed, atoms of the slab that have moved by over 1 Å: 4 C (the deepest began level with the host's top), of which 2 took a like atom's place. The furthest move is 1.10 Å. Bonds between its remaining atoms that are broken: 3 C–C. New ones: 3 C–C (1.44 to 1.48 Å). Its own record lists a doubt.", "r²SCAN": 3.1}, {"member": "30°", "note": "In r²SCAN: The Ar is reflected, and keeps 2.22 eV (4.4% of its energy). Knocked out through the back: C. Once relaxed, the slab's remaining atoms are within 0.4 Å of their places, and no bond between them is broken or new. Its own record lists a doubt.", "r²SCAN": 4.4}]}, {"quantity": "the projectile's greatest depth beneath the host's highest atom, in Å", "methods_and_checks": ["Each value is from one trajectory of a neutral atom into a slab at rest, by Born–Oppenheimer dynamics in VASP in the functional that is named. In r²SCAN this method passed our check against measured scattering and trapping of noble gases on graphite, which doesn't test damage or sputtering."], "members": [{"member": "0°", "note": "Its own record lists a doubt.", "r²SCAN": 0.77}, {"member": "30°", "note": "Its own record lists a doubt.", "r²SCAN": -0.5}]}, {"quantity": "the greatest kinetic energy of any of the slab's atoms, in eV", "methods_and_checks": ["Each value is from one trajectory of a neutral atom into a slab at rest, by Born–Oppenheimer dynamics in VASP in the functional that is named. In r²SCAN this method passed our check against measured scattering and trapping of noble gases on graphite, which doesn't test damage or sputtering."], "members": [{"member": "0°", "note": "Its own record lists a doubt.", "r²SCAN": 4.73}, {"member": "30°", "note": "Its own record lists a doubt.", "r²SCAN": 12.66}]}, {"quantity": "the potential energy at the step with the greatest force on the projectile, in eV", "methods_and_checks": ["Single points in VASP on structures from one r²SCAN trajectory for each member, counted from the slab at rest and the projectile far away. All the methods share those structures, and what an impact leaves is partly chance, so their agreement doesn't make a jump between members a trend. No such energy has been checked against a measurement."], "members": [{"member": "0°", "note": "Its own record lists a doubt.", "r²SCAN": 20.89, "r²SCAN+rVV10": 20.74, "PBEsol": 19.45, "RPBE": 20.98}, {"member": "30°", "note": "Its own record lists a doubt.", "r²SCAN": 21.23, "r²SCAN+rVV10": 21.07, "PBEsol": 20.05, "RPBE": 21.56}], "agreement": {"margin": 0.2, "all methods": {"on_each_member's_sign": {"agree": 2, "disagree": 0}, "on_each_pair's_order": {"agree": 1, "disagree": 0}}, "r²SCAN+rVV10 against r²SCAN": {"on_each_member's_sign": {"agree": 2, "disagree": 0}, "on_each_pair's_order": {"agree": 1, "disagree": 0}, "mean_difference": -0.155, "mean_absolute_difference_as_percent_of_the_mean_size": 0.7, "mean_absolute_difference_in_changes_between_members_as_percent_of_their_mean_size": 2.9}, "PBEsol against r²SCAN": {"on_each_member's_sign": {"agree": 2, "disagree": 0}, "on_each_pair's_order": {"agree": 1, "disagree": 0}, "mean_difference": -1.31, "mean_absolute_difference_as_percent_of_the_mean_size": 6.2, "mean_absolute_difference_in_changes_between_members_as_percent_of_their_mean_size": 76.5}, "RPBE against r²SCAN": {"on_each_member's_sign": {"agree": 2, "disagree": 0}, "on_each_pair's_order": {"agree": 1, "disagree": 0}, "mean_difference": 0.21, "mean_absolute_difference_as_percent_of_the_mean_size": 1.0, "mean_absolute_difference_in_changes_between_members_as_percent_of_their_mean_size": 70.6}}}, {"quantity": "the lasting energy of the relaxed slab and of all that left it, in eV", "methods_and_checks": ["Single points in VASP on structures from one r²SCAN trajectory for each member, counted from the slab at rest and the projectile far away. All the methods share those structures, and what an impact leaves is partly chance, so their agreement doesn't make a jump between members a trend. No such energy has been checked against a measurement. The periodic cells are small, which can change what leaves and the damage. Such cells were tested against much larger ones with Ar, on a learned potential. Where either cell lost an atom off its top, both lost as many in about 70%. The counts of broken bonds differed by 28% of their mean. Bonds are judged by distance."], "members": [{"member": "0°", "note": "One k-point couples the damage to its periodic images, so each method's value includes +0.15 eV, by which a shifted 2×2 mesh changes r²SCAN's on the same structures. Its own record lists a doubt.", "r²SCAN": 8.44, "r²SCAN+rVV10": 8.47, "PBEsol": 8.13, "RPBE": 7.69}, {"member": "30°", "note": "One k-point couples the damage to its periodic images, so each method's value includes +0.49 eV, by which a shifted 2×2 mesh changes r²SCAN's on the same structures. Its own record lists a doubt.", "r²SCAN": 15.25, "r²SCAN+rVV10": 15.32, "PBEsol": 16.09, "RPBE": 14.73}], "agreement": {"margin": 0.3, "all methods": {"on_each_member's_sign": {"agree": 2, "disagree": 0}, "on_each_pair's_order": {"agree": 1, "disagree": 0}}, "r²SCAN+rVV10 against r²SCAN": {"on_each_member's_sign": {"agree": 2, "disagree": 0}, "on_each_pair's_order": {"agree": 1, "disagree": 0}, "mean_difference": 0.05, "mean_absolute_difference_as_percent_of_the_mean_size": 0.4, "mean_absolute_difference_in_changes_between_members_as_percent_of_their_mean_size": 0.6}, "PBEsol against r²SCAN": {"on_each_member's_sign": {"agree": 2, "disagree": 0}, "on_each_pair's_order": {"agree": 1, "disagree": 0}, "mean_difference": 0.265, "mean_absolute_difference_as_percent_of_the_mean_size": 4.9, "mean_absolute_difference_in_changes_between_members_as_percent_of_their_mean_size": 16.9}, "RPBE against r²SCAN": {"on_each_member's_sign": {"agree": 2, "disagree": 0}, "on_each_pair's_order": {"agree": 1, "disagree": 0}, "mean_difference": -0.635, "mean_absolute_difference_as_percent_of_the_mean_size": 5.4, "mean_absolute_difference_in_changes_between_members_as_percent_of_their_mean_size": 3.4}}}]}